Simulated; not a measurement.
{"formula": "Zr2ZnGa", "space_group": "P2_1/m", "property": "orbital make-up of the electronic states", "method": {"name": "r²SCAN, with Löwdin's projections of the states", "program": "our DFT code", "known_error": "In our tests on 61 crystals, our DFT code and VASP agreed within 0.05 eV on a centre and 1 point on a share nine times in ten, but another choice of orbitals often changes a share by 10 to 60% of itself, and typically moves a centre by 0.1 eV, or by 0.3 for an early metal's d and 0.7 for a metal's p."}, "notes": ["Our DFT code projects the states on free atoms' orbitals, made orthogonal by Löwdin's method, and our own script averages over energy, so counts and shares are approximate.", "A shell's centre is the mean energy of the middle 80% of its filled states, over all its element's atoms, and its marks are the means around their 10% and 90% points. Its count includes its share of the bonds, so a formally empty shell has one too.", "In our tests against measurement (in arXiv:1505.05245 and arXiv:2007.11150), r²SCAN put the d states of Zn and Cd 1.6 to 3.2 eV too high.", "Energies are from the Fermi level, and states are counted down to −17 eV. A shell may have gaps between its marks, so its centre is a mean and needn't be a level. Weight in a distant band can pull a mark far out, and the centre too.", "Densities of states are of both spins, and are converged to about 5%, except beside narrow peaks and in dips. Those at the Fermi level are averaged over about 0.1 eV, so beside a steep edge they take in its tail.", "The rest of the states lies in shells that aren't named, such as most elements' outer s, or in no orbital, as between the atoms. Most metals' empty p shells aren't projected on, so their neighbours' counts and shares take in part of that weight."], "structure": {"cell": {"a": 5.619, "b": 4.075, "c": 6.981, "beta": 108.17}, "sites": [["Zr", "2e", 0.1824, 0.25, 0.4175], ["Zr", "2e", 0.1904, 0.25, 0.9255], ["Zn", "2e", 0.644, 0.25, 0.7835], ["Ga", "2e", 0.6457, 0.25, 0.2886]], "relaxed_in": "r²SCAN", "starting_structure": "a calculated one from the Alexandria database"}, "values": {"filled_shells": {"Zr 4d": {"electrons_per_atom": 3.1, "centre_eV": -1.42, "lower_mark_eV": -4.8, "upper_mark_eV": -0.2}, "Zn 3d": {"electrons_per_atom": 9.9, "centre_eV": -7.24, "lower_mark_eV": -7.5, "upper_mark_eV": -7.0}, "Ga 4s": {"electrons_per_atom": 1.2, "centre_eV": -6.58, "lower_mark_eV": -8.3, "upper_mark_eV": -3.2}, "Ga 4p": {"electrons_per_atom": 2.8, "centre_eV": -2.18, "lower_mark_eV": -5.4, "upper_mark_eV": -0.6}}, "states_at_the_fermi_level_per_eV_per_atom": 0.79, "mean_states_per_eV_per_atom_in_ranges_from_the_fermi_level": {"−1.5 to 0 eV": 0.94, "−0.3 to 0 eV": 1.04, "0 to 0.3 eV": 0.67, "0 to 1.5 eV": 0.52}, "shares_at_the_fermi_level_percent": {"Zr 4d": 82, "Ga 4p": 7, "Zn 3d": 1, "Ga 4s": 1, "the rest": 10}, "states_at_the_fermi_level_per_eV_per_atom_of_its_element": {"Zr 4d": 1.28, "Zn 3d": 0.029, "Ga 4s": 0.018, "Ga 4p": 0.21}}, "ground_state": {"method": "r²SCAN", "program": "our DFT code", "energy_above_hull_meV_per_atom": 45, "magnetic_order": "none"}, "notes_on_the_results": {"notes": ["Within 1.5 eV of the Fermi level the density of states, per eV and atom and averaged over about 0.1 eV, is highest (1.28) at −0.35 eV. It stays above half of that from −1.58 to +0.53 eV, which reaches beyond those 1.5 eV. Within 1.5 eV of the Fermi level it is lowest (0.33) at the upper end of that range."]}, "run_times": {"this_property": ["Our DFT code, r²SCAN single point with density of states (8 atoms, 378 k-points, 1,920-point k-mesh for the density of states): 26 s on 16 vCPUs (AMD EPYC)."]}}